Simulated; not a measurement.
{"material": "amorphous Si₈₀N₂₀ at 2.373 g/cm³", "nominal_atomic_percent": {"N": 20.0, "Si": 80.0}, "how_its_cells_were_made": "Learned potentials (NEPs) cooled 6 melts of about 100 atoms (starting temperature 2700 to 3200 K) at 5.1 to 90 K/ps, at the stated density. Of several coolings of each, the amorphous one of lowest energy was annealed by the learned potential PET-MAD. The amorphous ones were 4 from NEP89 and 2 from the NEP fitted to PBEsol. VASP, in r²SCAN+rVV10 without spin, then relaxed each glass's atoms at 0 K. Springs hindered gas molecules from forming while it was hot. The density is an input. So fast a quench leaves far more dangling bonds than a real film has, and the composition may really crystallise or unmix.", "cell": "Number 4 of 6. One cell's values scatter about the glass's.", "atoms_in_the_cell": {"N": 20, "Si": 80}, "structure": {"method": "A learned potential's quench, last relaxed in r²SCAN+rVV10 by our DFT code.", "cubic_cell_side_angstrom": 12.092, "positions_angstrom": {"N": [[11.06, 11.51, 0.04], [4.24, 5.71, 9.09], [6.0, 10.29, 9.85], [10.27, 9.86, 9.99], [6.02, 8.96, 0.41], [8.86, 9.47, 12.02], [1.52, 8.26, 6.9], [4.02, 0.2, 9.09], [2.44, 9.93, 8.93], [4.09, 8.28, 10.42], [7.57, 9.4, 2.78], [5.68, 0.44, 11.52], [3.57, 10.72, 11.32], [4.35, 8.1, 7.64], [1.51, 0.45, 7.88], [8.58, 0.05, 10.71], [7.76, 2.1, 0.45], [3.29, 10.57, 6.67], [7.69, 11.49, 1.08], [6.36, 7.59, 9.78]], "Si": [[7.15, 5.44, 6.64], [2.91, 9.07, 7.48], [6.42, 1.77, 5.96], [3.3, 3.36, 2.61], [2.76, 9.39, 10.55], [4.85, 3.29, 4.4], [5.64, 8.85, 6.68], [4.19, 0.17, 2.86], [4.65, 8.29, 1.45], [3.02, 3.1, 10.98], [9.11, 10.94, 5.8], [12.05, 4.68, 2.54], [2.58, 11.73, 0.28], [0.41, 11.91, 3.53], [2.95, 5.37, 10.3], [10.41, 7.28, 7.1], [5.81, 12.06, 4.54], [11.22, 3.19, 0.84], [7.69, 0.06, 7.28], [0.41, 11.87, 11.18], [10.93, 6.8, 2.73], [9.59, 8.4, 10.76], [6.85, 10.16, 8.26], [3.51, 4.72, 5.67], [8.9, 12.03, 2.29], [2.96, 6.73, 0.39], [3.86, 1.97, 9.05], [1.33, 7.87, 5.2], [7.92, 6.89, 10.07], [8.68, 6.23, 2.3], [0.75, 5.88, 9.38], [5.81, 4.54, 2.67], [5.23, 6.79, 3.13], [7.33, 7.79, 3.46], [0.7, 2.3, 11.2], [12.03, 8.84, 1.93], [11.82, 10.15, 9.23], [8.82, 9.0, 7.11], [7.38, 0.52, 11.91], [11.44, 6.52, 5.07], [0.31, 7.9, 8.15], [8.92, 5.79, 8.19], [9.54, 3.95, 9.45], [0.32, 3.42, 9.1], [5.71, 8.85, 10.79], [4.63, 3.32, 0.62], [10.25, 4.83, 11.58], [4.75, 7.33, 9.14], [9.65, 10.88, 11.27], [2.25, 1.46, 3.61], [11.89, 4.1, 4.9], [4.87, 4.95, 7.58], [10.25, 2.58, 5.85], [11.02, 0.25, 5.43], [11.94, 12.07, 7.66], [8.62, 0.98, 9.23], [11.46, 6.84, 11.06], [8.09, 5.55, 0.03], [1.84, 3.03, 5.54], [1.35, 9.68, 3.64], [8.04, 3.46, 5.39], [4.87, 11.5, 10.39], [1.9, 2.18, 7.74], [9.03, 2.28, 1.67], [2.22, 5.42, 2.31], [7.51, 9.75, 1.04], [3.63, 9.96, 3.04], [4.46, 10.33, 5.36], [4.51, 1.03, 0.67], [10.63, 2.03, 8.18], [6.89, 3.47, 11.85], [8.12, 4.04, 3.07], [11.04, 11.08, 1.77], [2.84, 11.46, 8.14], [3.07, 6.52, 4.25], [1.13, 8.16, 12.03], [7.4, 7.64, 5.78], [7.75, 10.84, 3.89], [7.38, 2.96, 9.58], [5.69, 2.84, 7.97]]}}, "density": {"method": "It's an input.", "g_per_cm3": 2.37}, "pressure": {"method": "The static pressure at that density, in r²SCAN+rVV10 by our DFT code.", "known_error": "It was within 1.5 GPa of VASP's in 19 films. It depends on the quench, and isn't a prediction of a deposited film's stress.", "gpa": -3.7}, "thermal_conductivity": {"method": "Calculated by the harmonic theory of Allen and Feldman, in r²SCAN+rVV10 without spin, by our plane-wave PAW DFT code. That relaxed the cell's atoms again at its volume, to 0.003 eV/Å, and found its force constants by perturbation theory, at 500 eV and the k-point (¼, ¼, ¼). They were interpolated to 4×4×4 wavevectors. The long-ranged forces of the Born charges are left out in this cell, where the filled and empty levels at that k-point, which may be a defect's, lie within 0.5 eV, and the levels there are smeared by 0.05 eV. A mode's diffusivity sums its couplings to the others by the heat flux, and we gave that sum's delta function a Gaussian's standard deviation of 1.2 meV, which is four spacings of the lower half of the modes. The modes have Bose–Einstein statistics, and the structure is frozen at every temperature. Anharmonicity, the long free paths of sound waves, any electrons' heat and a film's interfaces are left out.", "known_error": "It failed its check, and can read far too low. For 17 films of silicon nitride, silicon and carbon at room temperature, it gave a median 0.7 of the measured value, and 0.4 to 1.0 for eight in ten. It told them apart no better than one constant does. Hydrogenated silicon came out at a third of the measured value, and a bulk diamond-like carbon at under a tenth. Three carbon films read 0.8 to 1.5 at room temperature, and 0.4 to 0.9 at 100 K.", "cautions": ["Some of these results are doubtful; see the notes after them."], "at_300_k_w_per_m_k": 0.793, "along_x_y_and_z_at_300_k_w_per_m_k": [0.798, 0.82, 0.76], "by_temperature_w_per_m_k": {"100 K": 0.451, "150 K": 0.61, "200 K": 0.703, "250 K": 0.758, "300 K": 0.793, "400 K": 0.832, "500 K": 0.851, "600 K": 0.863}, "notes_on_the_results": {"cautions": ["In this cell, halving or doubling the Gaussian changes the value at 300 K by 10%.", "In this cell, halving or doubling the Gaussian changes the value at 100 K by 17%."]}}, "run_times": ["r²SCAN+rVV10 relaxation, perturbation theory and Allen–Feldman sums in our DFT code (100 atoms): 704 s on 16 vCPUs (AMD EPYC)."]}